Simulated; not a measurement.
{"formula": "BaCu2BiSb", "space_group": "P4/nmm", "property": "orbital make-up of the electronic states", "method": {"name": "r²SCAN+rVV10, with Löwdin's projections of the states", "program": "our DFT code", "known_error": "In our tests on 61 crystals, our DFT code and VASP agreed within 0.05 eV on a centre and 1 point on a share nine times in ten, but another choice of orbitals often changes a share by 10 to 60% of itself, and typically moves a centre by 0.1 eV, or by 0.3 for an early metal's d and 0.7 for a metal's p."}, "notes": ["Our DFT code projects the states on free atoms' orbitals, made orthogonal by Löwdin's method, and our own script averages over energy, so counts and shares are approximate.", "A shell's centre is the mean energy of the middle 80% of its filled states, over all its element's atoms, and its marks are the means around their 10% and 90% points. Its count includes its share of the bonds, so a formally empty shell has one too.", "Energies are from the Fermi level, and states are counted down to −12 eV, or −17 for Ba 5p, Bi 6s, Bi 6p, Sb 5s and Sb 5p. A shell may have gaps between its marks, so its centre is a mean and needn't be a level. Weight in a distant band can pull a mark far out, and the centre too.", "Densities of states are of both spins, and are converged to about 5%, except beside narrow peaks and in dips. Those at the Fermi level are averaged over about 0.1 eV, so beside a steep edge they take in its tail.", "The rest of the states lies in shells that aren't named, such as most elements' outer s, or in no orbital, as between the atoms. Most metals' empty p shells aren't projected on, so their neighbours' counts and shares take in part of that weight.", "The empty d shell of Ba is projected on for the shares, and not for the counts.", "The d shell of Ba is wide enough to take in part of the neighbours' states, so its weight at the Fermi level can be too high.", "These states are calculated without spin–orbit coupling, which would split Ba 5p, Bi 6p and Sb 5p."], "values": {"filled_shells": {"Ba 5p": {"electrons_per_atom": 6.0, "centre_eV": -13.6, "lower_mark_eV": -13.8, "upper_mark_eV": -12.7}, "Cu 3d": {"electrons_per_atom": 9.8, "centre_eV": -2.88, "lower_mark_eV": -3.6, "upper_mark_eV": -2.0}, "Bi 6s": {"electrons_per_atom": 1.9, "centre_eV": -11.01, "lower_mark_eV": -12.8, "upper_mark_eV": -5.4}, "Bi 6p": {"electrons_per_atom": 3.8, "centre_eV": -3.0, "lower_mark_eV": null, "upper_mark_eV": -0.7}, "Sb 5s": {"electrons_per_atom": 1.7, "centre_eV": -9.52, "lower_mark_eV": -10.3, "upper_mark_eV": -5.9}, "Sb 5p": {"electrons_per_atom": 4.4, "centre_eV": -2.76, "lower_mark_eV": -4.8, "upper_mark_eV": -0.6}}, "states_at_the_fermi_level_per_eV_per_atom": 0.31, "mean_states_per_eV_per_atom_in_ranges_from_the_fermi_level": {"−1.5 to 0 eV": 0.53, "−0.3 to 0 eV": 0.4, "0 to 0.3 eV": 0.27, "0 to 1.5 eV": 0.18}, "shares_at_the_fermi_level_percent": {"Sb 5p": 30, "Bi 6p": 29, "Cu 3d": 18, "Ba 5d": 12, "Bi 6s": 3, "Sb 5s": 1, "the rest": 8}, "states_at_the_fermi_level_per_eV_per_atom_of_its_element": {"Ba 5d": 0.2, "Cu 3d": 0.14, "Bi 6s": 0.04, "Bi 6p": 0.46, "Sb 5s": 0.015, "Sb 5p": 0.46}}, "structure": {"origin_choice": 2, "cell": {"a": 4.726, "c": 10.831}, "sites": [["Ba", "2c", 0.25, 0.25, 0.2313], ["Cu", "2a", 0.75, 0.25, 0], ["Cu", "2c", 0.25, 0.25, 0.6391], ["Bi", "2b", 0.75, 0.25, 0.5], ["Sb", "2c", 0.25, 0.25, 0.8779]], "relaxed_in": "r²SCAN+rVV10", "starting_structure": "a calculated one from the Open Quantum Materials Database"}, "ground_state": {"method": "r²SCAN+rVV10", "program": "our DFT code", "energy_above_hull_meV_per_atom": 23, "magnetic_order": "none"}, "notes_on_the_results": {"notes": ["Part of Bi 6p lies far down, among the s bands, which pull its lower mark down to −6.5 eV, so that isn't given as a value.", "Within 1.5 eV of the Fermi level the density of states, per eV and atom and averaged over about 0.1 eV, is highest (0.75) at −1.35 eV. Within 1.5 eV of the Fermi level it is lowest (0.087) at +0.90 eV."]}, "run_times": {"this_property": ["Our DFT code, r²SCAN+rVV10 single point with density of states, 2 runs (10 atoms, 256 k-points, 1,176-point k-mesh for the density of states): 24 to 25 s each on 16 vCPUs (AMD EPYC).", "Of these, the runs added for the analysis of the shells (methods run: r²SCAN+rVV10) used 6.7 vCPU-minutes.", "Of these, the runs added for the analysis of the Fermi level (methods run: r²SCAN+rVV10) used 6.4 vCPU-minutes.", "A calculation may also rest on runs that weren't added for it."]}}